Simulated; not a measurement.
{"formula": "Sr2CaIrO6", "space_group": "P2_1/c", "property": "electronic permittivity and Born charges", "method": {"name": "HSE06 perturbation theory, with the ions held, on the structure from r²SCAN, in its magnetic order", "program": "dft", "known_error": "In our tests of HSE06 on 15 magnetic insulators, beside four in which it gave no value or didn't finish, the electronic permittivity was typically 6% from the measured one, and no crystal's mean error was much over 10%, except in two compounds of Eu, whose values were 20 and 51% too high, but no tested crystal had a moment on a 4d or 5d metal."}, "notes": ["The indices and the reflectance, at normal incidence, hold well below the gap and above the vibrations, and the polarisability is by Clausius and Mossotti's relation. A single permittivity is a mean over directions, and the single index and the reflectance follow from the mean electronic permittivity. The principal indices are listed lowest first, and the birefringence is their spread.", "Tensors have x along a and y in the plane of a and b, and a Born tensor is that of the atom at its site's listed position, with a row for each direction of the field. An element's sites are numbered in the structure's order.", "The structure's stability wasn't tested in HSE06.", "The values leave out spin–orbit coupling.", "The remaining notes are on the crystal's structure and ground state.", "The magnetic orders were compared without spin–orbit coupling, which is strong on Ir, and can change which is lowest.", "r²SCAN can choose the wrong magnetic order, or give one to a crystal that really has none."], "caution": "Some of these results are doubtful; see the notes after them.", "structure": {"cell": {"a": 5.751, "b": 5.856, "c": 9.968, "beta": 124.9}, "sites": [["Sr", "4e", 0.2596, 0.0437, 0.7498], ["Ca", "2a", 0, 0, 0], ["Ir", "2d", 0.5, 0, 0.5], ["O", "4e", 0.1931, 0.0231, 0.2717], ["O", "4e", 0.2702, 0.69, 0.0391], ["O", "4e", 0.3585, 0.2312, 0.0445]], "relaxed_in": "r²SCAN", "starting_structure": "a calculated one from the Materials Project"}, "values": {"electronic_permittivity": 4.74, "refractive_index": 2.18, "principal_refractive_indices": [2.157, 2.173, 2.199], "birefringence": 0.042, "reflectance_below_the_gap": 0.137, "electronic_polarisability_Å3_per_formula_unit": 18.2, "electronic_permittivity_tensor": [[4.69, 0, -0.08], [0, 4.72, 0], [-0.08, 0, 4.79]], "born_charges_e": [{"site": "Sr", "mean": 2.5, "tensor": [[2.53, -0.14, -0.17], [-0.2, 2.5, 0.14], [0.08, 0.27, 2.48]]}, {"site": "Ca", "mean": 3.37, "tensor": [[3.32, -0.38, 0.52], [0.32, 3.42, 0.02], [-0.47, 0.13, 3.38]]}, {"site": "Ir", "mean": 6.46, "tensor": [[6.5, -0.14, -0.14], [-0.12, 6.44, -0.1], [-0.08, 0.01, 6.46]]}, {"site": "O1", "mean": -2.47, "tensor": [[-1.83, -0.02, -0.59], [-0.08, -1.61, 0.22], [-0.53, 0.21, -3.97]]}, {"site": "O2", "mean": -2.46, "tensor": [[-3.2, 1.13, 0.27], [1.08, -2.49, -0.23], [0.37, -0.19, -1.7]]}, {"site": "O3", "mean": -2.49, "tensor": [[-2.41, -1.1, 0.3], [-1.16, -3.33, 0.43], [0.35, 0.44, -1.72]]}]}, "ground_state": {"method": "r²SCAN", "program": "dft", "energy_above_hull_meV_per_atom": 0, "magnetic_order": "antiferromagnetic"}, "notes_on_the_results": {"notes": ["Where the gap without exact exchange is narrow or closed, as it is here, HSE06's electronic permittivity can be far off.", "The remaining notes are on the crystal's structure and ground state.", "Without a U, the gap in r²SCAN of a compound with moments on an open d shell can be several times too narrow."]}, "run_times": {"this_property": ["HSE06 single point (20 atoms, 36 k-points, spin-polarised): 59 s on 16 vCPUs (AMD EPYC).", "HSE06 DFPT permittivity and Born charges with their ground state (20 atoms, 36 k-points, spin-polarised): 51 min on 32 vCPUs (AMD EPYC).", "Together these used 28 vCPU-hours."]}}